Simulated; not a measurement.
{"formula": "GeS2", "space_group": "P2_1/c", "property": "relaxed structure and ground state", "method": {"name": "vdW-DF2", "program": "VASP 6.6.1", "in_general": "The crystal is relaxed with density functional theory in VASP, a plane-wave PAW code, using vdW-DF2, a nonlocal van der Waals functional, with spin. DFT starts from a learned potential's guess (PET-MAD or PET-OMat) where that lies near the starting structure, and from the starting structure too where the guess goes far. A few collinear magnetic orders are tried wherever a moment survives, and the relaxation keeps the starting symmetry unless such an order lowers it. All this is at 0 K, for perfectly ordered crystals, without zero-point energy, spin–orbit coupling or a Hubbard U. VASP gives the energies, forces and stresses, and our own optimiser moves the atoms and the cell, with the stress corrected for the finite cutoff."}, "structure": {"cell": {"a": 6.995, "b": 16.78, "c": 11.699, "beta": 91.58}, "sites": [["Ge", "4e", 0.1575, 0.1538, 0.2718], ["Ge", "4e", 0.1764, 0.6905, 0.7827], ["Ge", "4e", 0.3263, 0.1489, 0.7155], ["Ge", "4e", 0.3386, 0.5018, 0.6998], ["S", "4e", 0.0669, 0.1625, 0.5944], ["S", "4e", 0.1668, 0.6789, 0.224], ["S", "4e", 0.1767, 0.6106, 0.623], ["S", "4e", 0.2215, 0.0395, 0.3734], ["S", "4e", 0.2686, 0.1112, 0.0972], ["S", "4e", 0.3306, 0.2435, 0.8564], ["S", "4e", 0.3363, 0.0247, 0.7999], ["S", "4e", 0.426, 0.6647, 0.9083]], "relaxed_in": "vdW-DF2", "starting_structure": "a measured one from the Crystallography Open Database", "before_relaxation": {"space_group": "P2_1/c", "cell": {"a": 6.72, "b": 16.101, "c": 11.436, "beta": 90.88}, "sites": [["Ge", "4e", 0.157, 0.1531, 0.2787], ["Ge", "4e", 0.1734, 0.6927, 0.7777], ["Ge", "4e", 0.3286, 0.1514, 0.7202], ["Ge", "4e", 0.3396, 0.5026, 0.7057], ["S", "4e", 0.0728, 0.1681, 0.6], ["S", "4e", 0.1687, 0.6773, 0.2141], ["S", "4e", 0.1767, 0.6091, 0.6236], ["S", "4e", 0.221, 0.037, 0.3774], ["S", "4e", 0.2708, 0.1126, 0.1067], ["S", "4e", 0.3274, 0.2436, 0.8631], ["S", "4e", 0.3339, 0.0255, 0.7989], ["S", "4e", 0.4211, 0.6684, 0.902]]}}, "values": {"volume_Å3_per_atom": 28.6, "density_g_per_cm3": 2.65, "formation_energy_eV_per_atom": -0.316, "band_gap_eV": 1.81, "least_direct_gap_eV": 1.81, "magnetic_order": "none"}, "measured": ["Measured at an unlisted temperature: a = 6.720 Å, b = 16.101 Å, c = 11.436 Å and β = 90.88° (Dittmar and Schäfer, Acta Crystallographica B 31, 2060, 1975; COD 2106673). The relaxed volume is 10.9% larger. In the measured cell, the relaxed fractional coordinates put every atom within 0.12 Å of its measured place."], "notes_on_the_results": {"notes": ["Relaxed GeS₂: space group P2_1/c, 48 atoms in the primitive cell, 28.60 Å³ per atom, 2.65 g/cm³", "Neighbours: Ge1, Ge2, Ge3 and Ge4 have 4 S at 2.28 to 2.32 Å [GeS₄ tetrahedron, angles 97 to 115°]. S1, S2, S3, S4, S5, S6, S7 and S8 have 2 Ge at 2.28 to 2.32 Å (82 to 103° apart). The shortest Ge–Ge distance is 3.03 Å.", "The strongest bonds, judged by their lengths, form layers, and the shortest contact between those is S–S at 3.50 Å.", "DFT ends in this structure both from the starting structure and from a learned potential's guess.", "Formation energy: −0.316 eV per atom, from Ge (space group Fd-3m) and orthorhombic S₈ (space group Fddd).", "Magnetism: no moments survive from a start with parallel spins.", "Band gap (vdW-DF2): 1.81 eV, direct, at Γ."]}, "run_times": {"this_calculation": ["The learned potential PET-MAD, first guess at the structure, which DFT may not use (48 atoms): 14 s on 4 vCPUs (Intel Xeon).", "VASP, vdW-DF2 single point, 2 runs (48 atoms, spin-polarised, light settings): 5.3 min (6 k-points) and 5.4 min (4 k-points) on 32 vCPUs.", "The learned potential PET-OMat, finite-difference Hessian to precondition DFT's relaxation, 4 runs (48 atoms): 15 to 26 s each on 4 vCPUs (AMD EPYC), summing to 79 s.", "VASP, vdW-DF2 relaxation, 4 runs (48 atoms): from 19 min (4 k-points, 6 steps) to 86 min (4 k-points, 7 steps) on 32 vCPUs, summing to 2.9 h.", "VASP, vdW-DF2 single point with band energies (48 atoms, 8 k-points, bands at 38 k-points): 23 min on 32 vCPUs (AMD EPYC).", "Together these used 111 vCPU-hours."]}}